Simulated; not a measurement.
{"formula": "SrZn2AsN", "space_group": "Cmcm", "property": "relaxed structure and formation energy", "method": {"name": "r²SCAN", "program": "dft", "known_error": "On compounds other than oxides and halides in our tests, it missed measured formation enthalpies by 0.06 eV per atom and volumes by 1.6% on average. Its competing phases and elements may have used any of our builds. Put on one zero, their energies agreed within 0.13 meV per atom in nine of ten, but about one magnetic run in fifty ended in another state."}, "notes": ["A learned potential took the relaxation's first steps, and DFT finished it. No distortion of lower symmetry was looked for, except any that an order of spins or orbitals brings, so the crystal may be unstable against one.", "The hull is built from a list of measured and predicted phases of these elements, in the same method. Most of those were relaxed by a learned potential and then loosely by DFT, which in a few left the potential's cell as it was.", "The formation energy is relative to fcc Sr (ferromagnetic in r²SCAN, unlike the real metal; the moments lower that metal by about 8 meV per Sr atom), hcp Zn, black As (not its usual form) and N₂ molecules.", "Our list of phases has no other structure of this formula, so none was compared."], "caution": "Some of these results are doubtful; see the notes after them.", "structure": {"cell": {"a": 3.914, "b": 12.278, "c": 7.298}, "sites": [["Sr", "4c", 0, 0.4609, 0.25], ["Zn", "8f", 0, 0.1503, 0.0591], ["As", "4c", 0, 0.7319, 0.25], ["N", "4a", 0, 0, 0]], "relaxed_in": "r²SCAN", "before_relaxation": {"source": "a calculated one from the Alexandria database", "space_group": "Cmcm", "cell": {"a": 3.941, "b": 12.45, "c": 7.412}, "sites": [["Sr", "4c", 0, 0.4625, 0.25], ["Zn", "8f", 0, 0.1505, 0.0578], ["As", "4c", 0, 0.7324, 0.25], ["N", "4a", 0, 0, 0]]}}, "values": {"formation_energy_eV_per_atom": -0.575, "energy_above_hull_meV_per_atom": 48, "cohesive_energy_eV_per_atom": 3.05, "band_gap_eV": 0.29, "gap_is_direct": false, "least_direct_gap_eV": 0.34, "density_g_per_cm3": 5.82, "volume_Å3_per_atom": 17.54, "magnetic_order": "none", "dimensions_of_bonding": 3, "is_polar": false, "nearest_neighbours_Å": {"Zn–N": 1.89, "Zn–As": 2.6, "Sr–N": 2.72}, "neighbours": {"Sr": "4 N at 2.72 Å, 8 Zn (4 at 3.28 and 4 at 3.34 Å) and 3 As (1 at 3.33 and 2 at 3.43 Å)", "Zn": "1 N at 1.89 Å and 3 As (2 at 2.60 and 1 at 2.68 Å) [ZnNAs₃ tetrahedron, angles 98 to 120°]", "As": "6 Zn (4 at 2.60 and 2 at 2.68 Å) and 3 Sr (1 at 3.33 and 2 at 3.43 Å)", "N": "2 Zn at 1.89 Å (180° apart) and 4 Sr at 2.72 Å"}, "shortest_distances_of_other_pairs_Å": {"Zn–Zn": 2.79, "Sr–Sr": 3.77}, "lowest_mixture_of_other_formulas": [{"formula": "SrZn2As2", "space_group": "P-3m1", "share_of_atoms": 0.5, "formation_energy_eV_per_atom": -0.815, "structure_is_from": "the Materials Project"}, {"formula": "SrZn2N2", "space_group": "P-3m1", "share_of_atoms": 0.5, "formation_energy_eV_per_atom": -0.431, "structure_is_from": "the Materials Project"}], "energy_above_that_mixture_meV_per_atom": 48}, "notes_on_the_results": {"notes": ["With a gap as narrow as this crystal's, r²SCAN can put the wrong valley lowest, as it does in Ge.", "Through its 3 As and 4 N, Sr shares faces with 2 Sr, edges with 2 Sr and 10 Zn, and corners with 8 Sr and 6 Zn. Through its 3 As and 1 N, Zn shares edges with 5 Sr and 3 Zn, and corners with 3 Sr and 10 Zn (Zn–N/As–Zn 98 to 180°).", "No moments survive from a start with parallel spins.", "The band gap is indirect, from Γ to a point near k = (0.49, 0, 0.47). The least direct gap lies at Γ. Here k is in the reciprocal axes of the conventional cell.", "In r²SCAN, a gap as narrow as this crystal's is often half the real one, or less."]}, "run_times": {"relaxation_and_ground_state": ["The learned potential PET-MAD, first guess at the structure, which DFT may not use (10 atoms): 16 s on 4 vCPUs (AMD EPYC).", "r²SCAN single point, 5 runs (10 atoms): from 6 s (80 k-points, light settings) to 19 s (320 k-points) on 4 vCPUs (AMD EPYC), summing to 61 s.", "r²SCAN relaxation (10 atoms, 120 k-points, 6 steps): 16 s on 4 vCPUs (AMD EPYC).", "r²SCAN single point with band energies (10 atoms, 144 k-points, bands at 166 k-points): 13 s on 16 vCPUs (AMD EPYC).", "r²SCAN single point with band energies, 3 runs (10 atoms, 144 k-points): from 10 s (bands at 10 k-points) to 13 s (bands at 36 k-points) on 4 vCPUs (AMD EPYC), summing to 35 s.", "Together these used 12 vCPU-minutes."]}}